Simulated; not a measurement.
{"what": "The passage of one Mg atom through graphene with a four-atom hole (one C and its three neighbours) whose 6 rim atoms each carry one H.", "series": ["Metals through graphene with a four-atom hole (one C and its three neighbours) whose 6 rim atoms each carry one H (the metal changes)", "Mg through openings in graphene (the opening changes)"], "method": "Plane-wave PAW DFT in our DFT code, with a smooth cutoff about 510 eV, Gaussian smearing of 0.05 eV, a dipole correction and a search for lower electronic states at each minimum and top. Structures, and every value that names no other method, are from r²SCAN+rVV10 on a shifted 2×2 k-mesh, at its own lattice constant. The values of HSE06+rVV10, rev-vdW-DF2, RPBE are single points at those structures, and not their own minima or saddles. HSE06's rVV10 has our DFT code's own fitted damping. RPBE has no dispersion. VASP 6.6.1 repeated r²SCAN+rVV10's single points with its own PAW datasets, at 600 eV. Each value under energies includes the change that r²SCAN+rVV10 gave on a shifted 4×4 k-mesh. The periodic cell is neutral, with one guest, and the sheet free-standing, with no substrate, metal film or field. Energies are static, with no zero-point or thermal terms, and with collinear spin and no spin–orbit coupling.", "search": "The learned potential PET-MAD-S 1.6 proposed the structures: it dropped the atom on up to ten spots of each face (or of one, where they're alike) and put it at 16 random places in the sheet, all within 3.0 Å of the defect's middle, and relaxed 6 ways through, of which 2 had their minima relaxed in DFT. The minima and tops given here were then relaxed in r²SCAN+rVV10, with every atom free and the cell fixed, the tops by a climbing elastic band. The atom was also dropped into the widest channel in r²SCAN+rVV10 itself. The path is the lowest over all those hops, which may be joined through copies by symmetry. Hops that looked far lower than the highest weren't climbed. No path was tried on which the atom stays behind in place of one of the sheet's, so a lower route may exist.", "lab_check": "The barriers are unchecked, as we found no measured one for a metal's passage through a known opening. Against related measurements, mostly on supported sheets or bulk crystals, r²SCAN+rVV10 missed two of our marks. Taking a top under the free atom's energy plus 0.3 eV as passable, it gave 4 of 5 reported outcomes (3 of them inferred with DFT's help), but not the only one that was blocked, Au at bilayer silica. For K on graphene it gave a binding 46% (0.46 eV) stronger, and a height just over 7% lower, than those on graphite, against marks of 25% and 7%. It met our marks on 6 bond lengths in graphene's holes (1.2% off on average; 4 are EXAFS fits of N-doped carbon powders) and on adatoms' sites and magnetism (5 of 6 right, but not Co's site).", "known_errors": "The search can miss a lower path or minimum. A second one, with other random starts and twice the effort, moved 5 of 58 random cases' barriers by over 0.1 eV: one down by 0.4 eV (53%), and four up by 8 to 14%. Another learned potential led DFT to a barrier over 0.1 eV lower in 2 of 27 (by 4 to 5%), and to such a deeper minimum in 1 of 28 (by 7% of its binding). Cells about twice as large moved 10 barriers by 0.05 eV on average (1.5% of their mean, but 45% of the smallest), and their binding energies by up to 7%, though the cases that depend most on the k-mesh weren't among them. In 4 cases VASP, on the same structures, differed by up to 0.02 eV in the barrier (at most 8%) and up to 0.13 eV in the binding energy (29% of that one).", "definitions": "A minimum counts if the guest has pulled none of the sheet's atoms from its place and lies within 3.8 Å of the defect's axis, or else only where no other was found. A landing is the lowest such one that an atom dropped from that side relaxed into, which can lie within the sheet, or at which the proposed paths stopped at over 0.5 Å from the middle on that side, if the way from there has the same top. A barrier is the path's top over that landing, so it leaves out the energy to get away again afterwards. The binding energy is the free atom's and the empty sheet's, less that of the deepest minimum that counts, which needn't lie on the path. A height is over the sheet's middle plane, as that lies about the atom. The solid metal is hcp Mg.", "empty_sheet": {"cell": "C68H6", "unstrained_lattice_constant_A": 2.455, "faces_are_alike": true, "widest_straight_channel_radius_to_the_nuclei_A": 1.66, "buckling_A": 1.85, "cell_moment_muB": {"r²SCAN+rVV10": 2.0, "HSE06+rVV10": 2.0, "rev-vdW-DF2": 2.0, "RPBE": 2.0, "r²SCAN+rVV10 in VASP": 2.0}, "work_function_of_the_upper_face_eV": 4.23, "about": "This is the lowest form that was found from starts near the plain cut. One whose atoms have hopped to other sites could be lower.", "largest_move_as_the_opening_relaxed_A": 1.59}, "free_atom_moment_muB": {"r²SCAN+rVV10": 0.0, "HSE06+rVV10": 0.0, "rev-vdW-DF2": 0.0, "RPBE": 0.0, "r²SCAN+rVV10 in VASP": 0.0}, "outcome": "In r²SCAN+rVV10 the cell's moment is 2 μB at the upper landing and 0 at the top, so the barrier assumes that the spin changes freely on the way.", "energies": {"barrier_from_above_eV": {"r²SCAN+rVV10": 1.01, "HSE06+rVV10": 1.08, "rev-vdW-DF2": 0.91, "RPBE": 0.85, "r²SCAN+rVV10 in VASP": 1.02}, "binding_energy_eV": {"r²SCAN+rVV10": 0.48, "HSE06+rVV10": 0.39, "rev-vdW-DF2": 0.25, "RPBE": -0.12, "r²SCAN+rVV10 in VASP": 0.5}, "top_over_the_free_atom_eV": {"r²SCAN+rVV10": 0.53, "HSE06+rVV10": 0.69, "rev-vdW-DF2": 0.66, "RPBE": 0.97, "r²SCAN+rVV10 in VASP": 0.52}, "deepest_minimum_over_the_solid_metal_eV": {"r²SCAN+rVV10": 1.33}, "top_over_the_solid_metal_eV": {"r²SCAN+rVV10": 2.34}, "deepest_minimum_over_an_adatom_on_the_perfect_sheet_eV": {"r²SCAN+rVV10": -0.34, "HSE06+rVV10": -0.22, "rev-vdW-DF2": -0.1, "RPBE": 0.07}, "top_over_an_adatom_on_the_perfect_sheet_eV": {"r²SCAN+rVV10": 0.67, "HSE06+rVV10": 0.86, "rev-vdW-DF2": 0.81, "RPBE": 0.92}}, "agreement": {"barrier_from_above": "The 4 functionals span 0.23 eV (23% of r²SCAN+rVV10's value), and agree on the sign.", "binding_energy": "The 4 functionals span 0.60 eV (125% of r²SCAN+rVV10's value), and differ in sign.", "top_over_the_free_atom": "The 4 functionals span 0.44 eV (83% of r²SCAN+rVV10's value), and agree on the sign."}, "rates": {"about": "log₁₀ of the passages a second of an atom at the upper landing, by Arrhenius's law with an assumed, and not calculated, attempt frequency of 10¹³ per second. It leaves out getting away on the far side, and the atom's leaving by easier ways.", "at_100_C": {"r²SCAN+rVV10": -0.6, "HSE06+rVV10": -1.6, "rev-vdW-DF2": 0.7, "RPBE": 1.5, "spread_in_decades": 3.1}, "at_400_C": {"r²SCAN+rVV10": 5.4, "HSE06+rVV10": 4.9, "rev-vdW-DF2": 6.2, "RPBE": 6.6, "spread_in_decades": 1.7}}, "landing_from_above": {"height_A": 1.7, "nearest_neighbours_A": {"C": [2.38, 2.38, 2.49, 2.5, 2.62]}, "guest_hirshfeld_moment_muB": 0.79, "guest_bader_charge_e": 0.92, "largest_move_of_a_sheet_atom_A": 1.67, "cell_moment_muB": {"r²SCAN+rVV10": 2.0, "HSE06+rVV10": 2.0, "rev-vdW-DF2": 2.0, "RPBE": 2.0, "r²SCAN+rVV10 in VASP": 2.0}, "work_function_of_the_upper_face_eV": 4.22}, "top_of_the_path": {"height_A": -0.01, "nearest_neighbours_A": {"C": [2.12, 2.12]}, "guest_hirshfeld_moment_muB": 0.0, "guest_bader_charge_e": 1.66, "largest_move_of_a_sheet_atom_A": 0.94, "cell_moment_muB": {"r²SCAN+rVV10": 0.0, "HSE06+rVV10": 0.0, "rev-vdW-DF2": 0.0, "RPBE": 0.0, "r²SCAN+rVV10 in VASP": 0.0}, "work_function_of_the_upper_face_eV": 3.87, "energy_of_bending_the_sheet_alone_eV": 1.49}, "path": {"about": "From above to below, in r²SCAN+rVV10, without the finer mesh. Energies count from the landing from above, and the images' include the smearing's entropy.", "steps": [{"minimum_eV": 0.0, "height_A": 1.7, "nearest_neighbours_A": {"C": [2.38, 2.38, 2.49, 2.5, 2.62]}}, {"hop": "climbed", "top_eV": 0.83, "images_height_A": [1.7, 1.67, 1.5, 1.01, 0.55, 0.38, 0.46, 0.67], "images_eV": [0.0, 0.04, 0.17, 0.37, 0.54, 0.83, 0.73, 0.68], "images_cell_moment_muB": [2.0, 2.0, 0.0, 0.0, 0.0, 0.0, 0.0, 0.0]}, {"minimum_eV": 0.68, "height_A": 0.67, "nearest_neighbours_A": {"H": [2.15], "C": [2.2, 2.22, 2.44, 2.44]}}, {"hop": "climbed", "top_eV": 1.04, "images_height_A": [0.67, 0.8, -0.01, -0.79, -0.71, -0.42, -1.43, -1.7], "images_eV": [0.68, 0.75, 1.04, 0.78, 0.69, 0.81, 0.19, 0.01], "images_cell_moment_muB": [0.0, 0.0, 0.0, 0.0, 0.0, 0.0, 0.0, 0.0], "its_dips_relaxed": [{"minimum_eV": 0.68, "height_A": -0.68, "nearest_neighbours_A": {"H": [2.15], "C": [2.21, 2.22, 2.43, 2.44]}}]}, {"minimum_eV": 0.0, "height_A": -1.7, "nearest_neighbours_A": {"C": [2.38, 2.38, 2.49, 2.5, 2.62]}}], "crosses_this_far_from_the_axis_A": 0.8, "higher_paths_tops_eV": [1.22]}, "structures": {"about": "Cartesian positions in Å, from r²SCAN+rVV10, of the guest and of 24 of the sheet's atoms about its way.", "cell": [[14.728, 0.0, 0.0], [-7.364, 12.755, 0.0], [0.0, 0.0, 14.0]], "empty": ["C -1.37 2.21 0.92", "C -1.26 3.55 0.54", "C 1.23 -2.29 -0.92", "C 2.45 -2.87 -0.54", "C 2.52 0.05 -0.02", "C 3.68 -0.70 -0.20", "C 1.30 2.16 0.02", "C 2.51 1.45 0.00", "C 1.24 3.54 0.20", "C -3.67 -0.69 0.25", "C -3.65 -2.11 0.00", "C -2.43 -2.83 -0.25", "C -2.55 0.05 0.67", "C -3.72 2.15 0.33", "C -2.54 1.46 0.68", "C 0.00 -4.30 -0.33", "C -1.23 -2.23 -0.67", "C -0.01 -2.93 -0.68", "H -1.23 -1.19 -0.97", "H -1.65 -0.47 0.97", "H -0.54 1.70 1.38", "H 0.41 1.59 -0.18", "H 1.58 -0.44 0.17", "H 1.20 -1.31 -1.38"], "landing_from_above": ["Mg 1.93 -1.11 1.11", "C -1.30 2.17 0.68", "C -1.23 3.53 0.35", "C 1.17 -2.30 -0.81", "C 2.44 -2.88 -0.57", "C 2.58 0.14 -0.81", "C 3.72 -0.68 -0.57", "C 1.33 2.23 -0.51", "C 2.54 1.52 -0.48", "C 1.25 3.55 -0.06", "C -3.68 -0.70 0.36", "C -3.67 -2.12 0.16", "C -2.45 -2.85 -0.06", "C -2.53 0.04 0.69", "C -3.72 2.15 0.38", "C -2.50 1.45 0.62", "C -0.02 -4.31 -0.09", "C -1.26 -2.27 -0.50", "C -0.05 -2.96 -0.48", "H -1.26 -1.25 -0.85", "H -1.62 -0.47 0.96", "H -0.41 1.64 0.96", "H 0.45 1.72 -0.86", "H 1.79 -0.16 -1.46", "H 1.03 -1.47 -1.46"], "top_of_the_path": ["Mg -0.66 -0.38 -0.01", "C -1.39 2.24 1.07", "C -1.26 3.59 0.65", "C 1.25 -2.32 -1.06", "C 2.48 -2.88 -0.65", "C 2.54 0.06 -0.08", "C 3.69 -0.70 -0.28", "C 1.32 2.17 0.09", "C 2.51 1.45 0.00", "C 1.24 3.54 0.29", "C -3.68 -0.70 0.30", "C -3.64 -2.10 0.00", "C -2.44 -2.83 -0.30", "C -2.55 0.04 0.86", "C -3.70 2.16 0.38", "C -2.53 1.49 0.82", "C 0.02 -4.29 -0.39", "C -1.25 -2.22 -0.87", "C 0.02 -2.94 -0.82", "H -1.44 -1.63 -1.77", "H -2.12 -0.44 1.75", "H -0.54 1.76 1.54", "H 0.39 1.63 -0.13", "H 1.61 -0.47 0.13", "H 1.26 -1.35 -1.54"]}, "run_times": ["relaxation with r²SCAN+rVV10 in our DFT code (2 atoms): 4 s on 8 vCPUs (AMD EPYC).", "starting structures, relaxed by the learned potential PET-MAD-S 1.6 (74 atoms): 132 s on 4 vCPUs (AMD EPYC).", "r²SCAN+rVV10 relaxations in our DFT code, with searches for lower electronic states, 22 runs (74 to 75 atoms): 149 to 1,319 s each on 16 vCPUs (AMD EPYC, Intel Xeon).", "a search for resting places and paths, by the learned potential PET-MAD-S 1.6 (75 atoms): 713 s on 8 vCPUs (Intel Xeon).", "r²SCAN+rVV10 climbing elastic band in our DFT code, with a search for lower electronic states at its top, 4 runs (75 atoms): 1,995 to 2,972 s each on 16 vCPUs (AMD EPYC, Intel Xeon).", "single points in our DFT code, with searches for lower electronic states, by r²SCAN+rVV10, rev-vdW-DF2, RPBE, 4 runs (1 to 75 atoms): 58 to 465 s each on 16 vCPUs (AMD EPYC, Intel Xeon, Intel Xeon 6975P-C).", "HSE06+rVV10 single point in our DFT code, started from r²SCAN+rVV10's, with searches for lower electronic states, 2 runs (75 atoms): 27 to 28 s each on one H100.", "single points in our DFT code, with searches for lower electronic states, by r²SCAN+rVV10 (74 atoms): 242 s on 16 vCPUs (Intel Xeon).", "HSE06+rVV10 single point in our DFT code, started from r²SCAN+rVV10's, with searches for lower electronic states, 2 runs (1 to 74 atoms): 15 to 47 s each on one H200.", "r²SCAN+rVV10 relaxation of the solid metal in our DFT code (2 atoms): 10 s on 8 vCPUs (AMD EPYC)."]}